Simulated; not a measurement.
{"formula": "TiNb3O6", "space_group": "R-3", "property": "dielectric response", "method": {"name": "r²SCAN+U (U = 1.4 eV on Ti) perturbation theory, at 0 K", "program": "dft", "known_error": "In our tests against measurements, in r²SCAN without a U, electronic permittivities over 5, in transition metals' compounds, were typically 16% too high (12 crystals), and static ones from 20 to 40 were 16% off (20, mostly measured at room temperature)."}, "notes": ["In our tests on crystals that have gaps under 1.5 eV and no Pb or Bi, the electronic permittivity was up to 40% off.", "The indices and the reflectance, at normal incidence, hold well below the gap and above the vibrations, and the polarisability is by Clausius and Mossotti's relation. A single permittivity is a mean over directions, and the single index and the reflectance follow from the mean electronic permittivity. The principal indices are listed lowest first, and the birefringence is their spread.", "Tensors have x along a and y in the plane of a and b, and a Born tensor is that of the atom at its site's listed position, with a row for each direction of the field. An element's sites are numbered in the structure's order.", "The listed frequencies are harmonic, at Γ and transverse, with each degenerate set given once. Stability away from Γ wasn't calculated.", "The remaining notes are on the crystal's structure and ground state.", "In our tests on oxides, the gap in r²SCAN with a U missed measured ones by 0.5 eV on average, and was about as often too wide as too narrow."], "values": {"static_permittivity": 21.0, "electronic_permittivity": 8.95, "ionic_permittivity": 12.0, "refractive_index": 2.99, "principal_refractive_indices": [2.89, 3.042, 3.042], "birefringence": 0.152, "reflectance_below_the_gap": 0.249, "electronic_polarisability_Å3_per_formula_unit": 22.7, "static_permittivity_tensor": [[23.3, 0, 0], [0, 23.3, 0], [0, 0, 16.3]], "electronic_permittivity_tensor": [[9.25, 0, 0], [0, 9.25, 0], [0, 0, 8.35]], "born_charges_e": [{"site": "Ti", "mean": 6.8, "tensor": [[7.78, -0.03, 0], [0.03, 7.78, 0], [0, 0, 4.83]]}, {"site": "Nb", "mean": 3.05, "tensor": [[2.02, 0.28, -0.65], [0.72, 3.82, 0.17], [-0.45, -0.44, 3.29]]}, {"site": "O1", "mean": -2.57, "tensor": [[-2.57, 0.91, 1.07], [0.81, -1.67, -0.5], [1.09, -0.19, -3.48]]}, {"site": "O2", "mean": -2.74, "tensor": [[-1.16, -0.02, -0.29], [-0.38, -5.64, 0.95], [-0.39, 1.35, -1.42]]}], "infrared_active_frequencies_cm-1": [188, 203, 252, 260, 277, 280, 318, 339, 347, 373, 421, 435, 451, 466, 560, 585, 622, 718], "permittivity_that_each_adds": [2.93, 0.27, 0.48, 0.1, 1.57, 0.11, 0.16, 0.24, 0.71, 0.24, 0.85, 0.47, 0.43, 0.13, 0.75, 0.69, 1.86, 0.02], "other_optical_frequencies_cm-1": [142, 157, 184, 195, 241, 249, 280, 286, 312, 348, 353, 388, 434, 436, 471, 480, 564, 583, 617, 735], "highest_polar_longitudinal_frequency_cm-1": 752}, "structure": {"cell": {"a": 7.933, "c": 14.421}, "sites": [["Ti", "6c", 0, 0, 0.2266], ["Nb", "18f", 0.0215, 0.2169, 0.4223], ["O", "18f", 0.0271, 0.2063, 0.6732], ["O", "18f", 0.0768, 0.2377, 0.1666]], "relaxed_in": "r²SCAN+U (U = 1.4 eV on Ti)", "starting_structure": "a calculated one from the Materials Project"}, "ground_state": {"method": "r²SCAN+U", "program": "dft", "energy_above_hull_meV_per_atom": 0, "magnetic_order": "none"}, "notes_on_the_results": {"notes": ["Of the 12.0 that the ions add to the mean permittivity, 2.93 comes from the vibration at 188 cm⁻¹ (kinetic energy 58% Nb, 27% Ti and 14% O), 1.86 from that at 622 cm⁻¹ (93% O) and 1.57 from that at 277 cm⁻¹ (57% Nb, 23% O and 21% Ti). The polar vibrations' mean frequency, weighted by what each adds and taken over inverse squares, is 282 cm⁻¹.", "The lowest optical vibration's kinetic energy is 68% Nb and 32% O, and the highest one's 98% O.", "The structure's symmetry forbids piezoelectricity."]}, "run_times": {"this_property": ["r²SCAN+U DFPT Γ-point phonons, permittivity and Born charges with their ground state (20 atoms, 80 k-points, 6×6×6 k-mesh for the field's response in a reduced basis): 9.7 min on 16 vCPUs (AMD EPYC)."]}}